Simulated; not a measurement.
{"material": "amorphous Nb₅₄Ti₄₆ oxide", "family": "optical oxide films and glasses", "design": {"base": "Ti", "second": "Nb", "second_percent": 54, "third": null, "third_percent": 0, "fourth": null, "fourth_percent": 0}, "nominal_atomic_percent": {"Nb": 16.51, "O": 69.42, "Ti": 14.07}, "method": "One cell of this glass, which learned potentials quenched from the melt and DFT then relaxed. One cell's values scatter about the glass's. Springs kept the hot anions from pairing. So fast a quench leaves more disorder than a real glass has, and the composition may really crystallise or unmix. VASP then calculated the cells in r²SCAN+rVV10 at one k-point, without spin. A cell counts as relaxed if no force is over 0.15 eV/Å. A learned potential proposes how the ions follow a strain or a field, and directions in which it slides are pinned. That can leave one cell's modulus a fifth too high. The moduli are Voigt's averages, an upper bound. Neighbours are counted within 1.32 times the cation's usual distance to its three nearest anions, and their means are over the cations. The mean bond length averages each kind of bond's median. The formation energy is from the elements' crystals and molecules, whose runs had their own cutoff and k-meshes, with no correction. The electrons' responses are plain r²SCAN's. The spectrum is of independent electrons on a finer mesh, with the empty bands raised by HSE06's shift. Tauc's line is fitted where α is 30,000 to 200,000 per cm, and no gap is given where it ends well below the cells' lowest transitions. The index is at 633 nm, from ε∞ in a finite field, with that spectrum's dispersion.", "check_against_measurements": {"summary": "Against measurements on dense films and bulk glasses of oxides and oxynitrides, this method's mean error, and its root-mean-square error in a change, were: density 1% low and 5% (45 cases); Young's modulus 18% low and 21% (29 cases); index 1% high and 3% (34 cases); dielectric constant κ 3% low and 37% (76 cases); Tauc gap 13% low and 23% (31 cases, and 1 with no value). Over amorphous materials of all sorts, they were 1% high and 2% for 50 bond lengths, and 1% high and 13% for 53 coordination numbers. No formation energy or thermal conductivity was compared.", "properties": {"density": {"bar": "met", "least_change_taken_as_resolved": "12%"}, "Young's modulus": {"bar": "missed, with an error in a change of 21% (23% among films), against a bar of 11% and 64% for predicting no change", "least_change_taken_as_resolved": "26%"}, "refractive index": {"bar": "missed, with an error in a change of 4.1% among films, against a bar of 3.5% and 19% for predicting no change", "least_change_taken_as_resolved": "7%"}, "dielectric constant κ": {"bar": "missed, with an error in a change of 37% (45% among films), against a bar of 15% and 90% for predicting no change", "least_change_taken_as_resolved": "57%"}, "Tauc gap": {"bar": "missed, with an error in a change of 23%, against a bar of 9% and 39% for predicting no change", "least_change_taken_as_resolved": "26%"}, "mean bond length": {"bar": "missed, with an error in a change of 2.7% among films, against a bar of 2% and 22% for predicting no change", "least_change_taken_as_resolved": "4%"}, "mean coordination number": {"bar": "missed, with an error in a change of 13% (15% among films), against a bar of 10% and 69% for predicting no change", "least_change_taken_as_resolved": "17%"}}}, "atoms_in_the_cell": {"Nb": 16, "O": 68, "Ti": 14}, "density_g_per_cm3": 4.18, "youngs_modulus_gpa": 79.213, "mean_coordination": 5.6, "mean_bond_length_angstrom": 1.936, "formation_energy_ev_per_atom": -3.02, "static_dielectric_constant": 25.124, "refractive_index": 2.249, "tauc_gap_ev": 4.095, "bulk_modulus_gpa": 65.881, "shear_modulus_gpa": 30.476, "electronic_dielectric_constant": 4.782, "hse06_gap_between_levels_at_gamma_ev": 4.181, "failures": [], "structure_from_the_learned_potential": {"cubic_cell_side_angstrom": 10.878, "positions_angstrom": {"Nb": [[9.511, 8.877, 10.406], [6.013, 9.936, 0.575], [2.655, 4.332, 6.251], [8.156, 3.392, 9.415], [9.093, 0.518, 7.82], [5.613, 4.741, 0.157], [1.755, 1.822, 2.691], [3.06, 5.403, 9.249], [5.738, 7.186, 2.999], [6.077, 8.201, 6.042], [0.495, 5.211, 4.198], [0.489, 2.037, 5.511], [0.954, 7.528, 8.076], [7.757, 5.121, 4.068], [4.596, 10.772, 3.702], [4.251, 2.223, 9.387]], "O": [[3.903, 7.263, 3.216], [5.039, 0.782, 10.225], [9.319, 9.642, 8.739], [5.637, 9.241, 9.555], [5.766, 5.186, 3.688], [7.66, 6.222, 2.368], [8.674, 5.042, 8.681], [6.949, 7.142, 4.562], [0.553, 4.191, 5.905], [1.321, 4.587, 9.603], [0.251, 0.828, 6.976], [3.991, 0.423, 5.371], [2.264, 2.48, 6.269], [4.916, 5.832, 9.605], [3.537, 1.936, 2.958], [3.047, 10.229, 2.848], [8.172, 7.519, 10.373], [3.965, 9.219, 0.53], [7.896, 0.343, 3.479], [10.336, 6.908, 7.119], [9.575, 2.303, 5.059], [1.112, 0.822, 4.188], [5.467, 9.114, 4.16], [8.562, 0.198, 6.17], [7.903, 10.156, 0.627], [1.017, 3.262, 3.668], [0.127, 7.078, 4.323], [7.406, 3.33, 3.784], [10.136, 9.646, 3.309], [5.715, 3.333, 1.539], [2.576, 5.844, 0.373], [0.066, 7.738, 9.722], [4.651, 7.387, 6.553], [10.322, 10.253, 0.583], [2.529, 1.582, 9.078], [1.589, 0.659, 1.119], [2.767, 7.416, 9.127], [5.508, 0.169, 1.912], [2.415, 5.468, 4.763], [9.718, 7.739, 1.433], [10.019, 1.365, 2.074], [3.883, 3.724, 10.513], [0.951, 2.956, 0.991], [2.081, 5.884, 7.456], [3.657, 10.169, 8.196], [3.561, 4.351, 2.62], [1.983, 9.858, 10.055], [6.274, 3.2, 9.498], [5.086, 6.074, 1.364], [9.218, 2.499, 10.67], [6.773, 2.157, 6.158], [5.676, 1.636, 4.049], [4.344, 3.629, 5.331], [3.669, 4.027, 7.984], [0.05, 0.791, 9.429], [6.246, 8.406, 1.637], [8.955, 2.445, 8.004], [6.055, 9.985, 6.725], [1.505, 8.344, 1.837], [9.601, 4.9, 3.581], [7.366, 0.47, 8.697], [1.198, 9.222, 7.544], [10.073, 5.26, 0.449], [1.156, 5.58, 2.357], [4.911, 1.552, 7.714], [7.433, 7.523, 7.242], [8.206, 5.182, 5.905], [7.49, 4.865, 0.055]], "Ti": [[7.839, 1.679, 4.772], [3.654, 8.997, 9.511], [8.623, 6.276, 0.792], [5.69, 10.72, 8.304], [3.054, 5.943, 2.199], [0.911, 4.751, 0.494], [5.116, 3.399, 3.198], [4.97, 1.989, 5.856], [10.713, 1.461, 0.351], [8.652, 6.219, 7.305], [1.523, 0.123, 8.573], [9.09, 10.709, 2.241], [2.318, 9.782, 1.151], [10.858, 8.108, 2.81]]}}, "structure_relaxed_by_dft": {"cubic_cell_side_angstrom": 10.883, "positions_angstrom": {"Nb": [[9.541, 8.868, 10.425], [6.015, 9.981, 0.551], [2.651, 4.344, 6.252], [8.147, 3.399, 9.438], [9.147, 0.54, 7.862], [5.617, 4.724, 0.169], [1.742, 1.793, 2.698], [3.062, 5.405, 9.269], [5.739, 7.216, 2.977], [6.108, 8.247, 6.035], [0.478, 5.192, 4.183], [0.502, 2.041, 5.514], [0.953, 7.52, 8.071], [7.737, 5.102, 4.056], [4.567, 10.787, 3.694], [4.236, 2.254, 9.384]], "O": [[3.898, 7.251, 3.226], [5.033, 0.794, 10.225], [9.306, 9.666, 8.781], [5.615, 9.276, 9.534], [5.766, 5.17, 3.693], [7.62, 6.219, 2.361], [8.641, 5.048, 8.677], [6.937, 7.152, 4.544], [0.553, 4.187, 5.909], [1.327, 4.57, 9.6], [0.285, 0.835, 6.993], [3.982, 0.417, 5.377], [2.28, 2.479, 6.259], [4.918, 5.827, 9.632], [3.533, 1.919, 2.969], [3.009, 10.252, 2.832], [8.184, 7.514, 10.404], [3.957, 9.257, 0.514], [7.916, 0.314, 3.518], [10.362, 6.868, 7.105], [9.593, 2.304, 5.072], [1.095, 0.801, 4.197], [5.464, 9.13, 4.148], [8.599, 0.206, 6.217], [7.911, 10.174, 0.655], [1.019, 3.249, 3.66], [0.186, 7.071, 4.32], [7.443, 3.301, 3.79], [10.194, 9.655, 3.309], [5.708, 3.323, 1.55], [2.567, 5.858, 0.362], [0.072, 7.728, 9.729], [4.679, 7.447, 6.565], [10.345, 10.24, 0.593], [2.517, 1.6, 9.096], [1.592, 0.675, 1.098], [2.769, 7.43, 9.12], [5.5, 0.163, 1.919], [2.421, 5.447, 4.757], [9.724, 7.73, 1.465], [10.029, 1.344, 2.078], [3.87, 3.733, 10.55], [0.936, 2.949, 0.995], [2.105, 5.877, 7.465], [3.586, 10.225, 8.193], [3.539, 4.337, 2.624], [1.96, 9.862, 10.057], [6.259, 3.205, 9.518], [5.078, 6.067, 1.379], [9.226, 2.495, 10.677], [6.778, 2.139, 6.17], [5.668, 1.629, 4.054], [4.354, 3.624, 5.339], [3.671, 4.005, 8.014], [0.051, 0.783, 9.43], [6.224, 8.428, 1.605], [8.971, 2.459, 8.024], [6.059, 10.034, 6.718], [1.524, 8.309, 1.802], [9.601, 4.94, 3.543], [7.378, 0.509, 8.732], [1.185, 9.218, 7.546], [10.084, 5.264, 0.428], [1.159, 5.562, 2.348], [4.902, 1.558, 7.719], [7.472, 7.546, 7.218], [8.21, 5.188, 5.884], [7.499, 4.85, 0.069]], "Ti": [[7.86, 1.665, 4.793], [3.641, 9.028, 9.498], [8.63, 6.277, 0.811], [5.729, 10.772, 8.309], [3.06, 5.943, 2.192], [0.909, 4.741, 0.492], [5.085, 3.397, 3.207], [4.97, 1.978, 5.858], [10.721, 1.449, 0.328], [8.664, 6.213, 7.289], [1.568, 0.118, 8.536], [9.101, 10.702, 2.263], [2.299, 9.785, 1.133], [0.017, 8.11, 2.816]]}}, "run_times": ["melt and quench on the learned potential PET-MAD-S 1.6 (with VASP's single points, to correct its pressure), 6 runs (98 to 102 atoms): 5,476 to 7,797 s each on 4 vCPUs (AMD EPYC, Intel Xeon).", "r²SCAN+rVV10 relaxation in VASP, 6 runs (98 to 102 atoms): 540 to 2,564 s each on 16 vCPUs (AMD EPYC, Intel Xeon).", "r²SCAN response to a field in VASP, 4 runs (98 atoms): 2,027 to 3,340 s each on 16 vCPUs (AMD EPYC).", "r²SCAN+rVV10 force constants in VASP, 4 runs (98 atoms): 759 to 952 s each on 16 vCPUs (AMD EPYC).", "r²SCAN+rVV10 elastic constants in VASP, 6 runs (98 to 102 atoms): 1,088 to 1,974 s each on 16 vCPUs (AMD EPYC).", "HSE06 levels in VASP, 4 runs (98 atoms): 229 to 418 s each on 16 vCPUs (AMD EPYC, Intel Xeon).", "r²SCAN optical spectrum in VASP, 4 runs (98 atoms): 563 to 1,030 s each on 16 vCPUs (AMD EPYC, Intel Xeon)."]}